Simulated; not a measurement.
{"material": "amorphous Al₉₄Si₆ oxynitride with 28% N", "nominal_atomic_percent": {"Al": 40.13, "N": 16.04, "O": 41.26, "Si": 2.56}, "how_its_cells_were_made": "The learned potential PET-MAD-S 1.6 cooled 6 melts of about 100 atoms (starting temperature 3600 to 3900 K) at 79 to 85 K/ps, with its pressure corrected to DFT's, to 45% of their starting temperature, and then to 300 K in a few ps. VASP, in r²SCAN+rVV10 without spin, then relaxed each glass's atoms and volume at 0 K. Springs kept the hot anions from pairing. So fast a quench leaves more disorder than a real glass has, and the composition may really crystallise or unmix.", "cell": "Number 1 of 6. One cell's values scatter about the glass's.", "atoms_in_the_cell": {"Al": 40, "N": 16, "O": 42, "Si": 3}, "structure": {"method": "A learned potential's quench, last relaxed in r²SCAN+rVV10 by our DFT code.", "cubic_cell_side_angstrom": 10.338, "positions_angstrom": {"Al": [[9.15, 7.8, 4.69], [2.09, 1.12, 4.26], [3.02, 6.4, 1.66], [0.11, 5.95, 2.61], [2.29, 9.77, 1.38], [8.04, 7.42, 9.86], [9.01, 4.72, 8.28], [6.01, 8.15, 5.14], [1.22, 6.19, 5.76], [7.47, 0.17, 9.13], [4.12, 6.54, 9.42], [5.98, 0.8, 4.32], [0.41, 1.46, 1.96], [6.99, 2.85, 10.04], [0.75, 4.36, 0.62], [1.92, 3.9, 3.47], [9.3, 2.01, 7.73], [1.18, 3.31, 6.37], [7.65, 3.2, 5.78], [4.71, 8.84, 1.08], [2.56, 8.7, 8.58], [3.57, 8.75, 5.61], [8.43, 3.63, 2.32], [7.12, 5.62, 4.4], [1.8, 2.02, 9.22], [9.18, 0.65, 4.75], [0.73, 6.9, 10.03], [0.21, 9.88, 9.4], [3.92, 4.63, 6.94], [1.73, 5.12, 8.62], [7.55, 0.73, 2.0], [6.14, 5.45, 1.38], [6.55, 6.16, 7.39], [3.94, 3.73, 0.29], [7.16, 8.01, 2.39], [0.98, 9.21, 6.1], [4.28, 2.71, 5.25], [9.74, 8.7, 1.6], [4.66, 1.74, 8.39], [5.55, 8.97, 8.15]], "N": [[2.09, 4.9, 6.85], [2.36, 6.86, 9.03], [8.09, 3.13, 8.6], [0.06, 5.24, 9.34], [0.72, 5.12, 4.18], [4.41, 5.56, 0.63], [9.68, 6.5, 5.8], [4.43, 7.25, 4.86], [7.26, 6.8, 1.06], [9.77, 8.21, 10.15], [2.29, 3.74, 9.78], [2.31, 2.82, 4.94], [1.32, 6.08, 1.28], [7.42, 7.45, 4.21], [9.65, 3.91, 6.51], [8.3, 4.22, 4.12]], "O": [[0.29, 1.24, 3.93], [0.64, 1.26, 0.02], [3.16, 1.06, 8.82], [5.66, 8.8, 2.47], [8.17, 9.4, 1.81], [5.9, 1.23, 2.51], [4.28, 2.89, 7.06], [0.56, 9.9, 1.92], [7.22, 1.14, 0.23], [9.55, 4.76, 1.66], [8.93, 1.95, 2.04], [4.71, 8.23, 9.7], [2.32, 10.09, 5.32], [4.42, 4.55, 5.23], [2.45, 0.89, 2.51], [9.75, 9.37, 5.31], [7.69, 0.41, 3.9], [3.14, 5.36, 3.16], [5.91, 0.44, 8.21], [7.13, 8.8, 9.17], [4.89, 5.7, 8.0], [0.8, 2.15, 7.7], [3.87, 8.89, 7.39], [3.98, 2.89, 1.81], [1.16, 3.17, 2.03], [6.31, 7.84, 6.9], [5.76, 5.44, 3.24], [1.02, 9.36, 7.82], [9.12, 0.4, 8.57], [5.23, 2.93, 9.62], [1.88, 9.34, 10.08], [9.82, 7.56, 2.99], [4.16, 1.35, 4.03], [4.08, 0.16, 1.07], [7.83, 6.11, 8.57], [1.92, 7.76, 5.75], [6.9, 5.02, 6.1], [6.13, 2.37, 5.23], [8.59, 1.62, 6.11], [7.0, 3.86, 1.22], [5.29, 9.73, 5.22], [3.17, 8.16, 1.74]], "Si": [[9.59, 4.91, 5.13], [4.21, 1.36, 2.27], [4.38, 5.78, 4.14]]}}, "density": {"method": "The volume that VASP's r²SCAN+rVV10 gave after the learned potential's quench.", "known_error": "It was 4% from the measured density (root mean square) in 45 oxide glasses and dense films.", "g_per_cm3": 3.1}, "thermal_conductivity": {"method": "Calculated by the harmonic theory of Allen and Feldman, in r²SCAN+rVV10 without spin, by our plane-wave PAW DFT code. That relaxed the cell's atoms again at its volume, to 0.003 eV/Å, and found its force constants by perturbation theory, at 500 eV and Γ. They were interpolated to 4×4×4 wavevectors, with the long-ranged forces of the Born charges. A mode's diffusivity sums its couplings to the others by the heat flux, and we gave that sum's delta function a Gaussian's standard deviation of 1.6 meV, which is four spacings of the lower half of the modes. The modes have Bose–Einstein statistics, and the structure is frozen at every temperature. Anharmonicity, the long free paths of sound waves, any electrons' heat and a film's interfaces are left out.", "known_error": "It usually reads low, and it failed its check on films. For about 55 bulk oxide glasses at room temperature, it gave a median 0.8 of the measured value, and 0.65 to 1.1 for eight in ten. About a quarter of those were measured as diffusivities, which we multiplied by our own heat capacities. For 19 oxide and nitride films the median was 0.8 too, but that range was 0.5 to 1.6, and it predicted the changes between one laboratory's films no better than assuming none. In–Zn and In–Ga–Zn oxides read 0.45 to 0.75, and no oxide of Hf or Zr could be checked. Other temperatures are nearly unchecked, and the cold values can be much lower still, as Si₃N₄'s was at 100 K.", "cautions": ["Some of these results are doubtful; see the notes after them."], "at_300_k_w_per_m_k": 1.53, "along_x_y_and_z_at_300_k_w_per_m_k": [1.68, 1.5, 1.4], "by_temperature_w_per_m_k": {"100 K": 0.567, "150 K": 0.919, "200 K": 1.19, "250 K": 1.38, "300 K": 1.53, "400 K": 1.71, "500 K": 1.82, "600 K": 1.88}, "notes_on_the_results": {"cautions": ["In this cell, halving or doubling the Gaussian changes the value at 100 K by 15%."]}}, "dielectric_response": {"method": "Perturbation theory in r²SCAN+rVV10 by our DFT code, on a shifted 2×2×2 mesh, with the ions' part from the harmonic modes at Γ. One soft mode can dominate that part in a cell.", "known_error": "These weren't themselves checked against measurements. In 356 oxide cells both constants were a median 2% above those of a method in VASP, whose static constant erred by about 25% against measured oxides. That one was 1.6 to 1.8 times too high for five of nine films with much La or Zr, and only 0.4 to 0.6 of the four highest measured constants, those of Nb₂O₅, SrTa₂O₆, LaLuO₃ and a bismuth borate.", "electronic_dielectric_constant": 3.19, "static_dielectric_constant": 7.98, "mean_born_charges_e": {"Al": 2.7, "N": -2.23, "O": -1.94, "Si": 3.03}}, "run_times": ["r²SCAN+rVV10 relaxation, perturbation theory with a field and Allen–Feldman sums in our DFT code (101 atoms): 318 s on 16 vCPUs (AMD EPYC)."]}